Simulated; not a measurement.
{"film": "amorphous Y₂Si₂O₇", "guest": "Bi", "method": "Plane-wave PAW DFT in our DFT code, at Γ, in fixed periodic cells with one added atom of the guest. Many starts were proposed by a learned potential, and r²SCAN found every structure here, with a cutoff of 330 eV, coarse grids and a held total spin. Energies are single points at those structures, with a free spin and the program's search for lower electronic states, in r²SCAN, r²SCAN+rVV10 and PBEsol at 570 eV, and in HSE06 and DD-PBE0 at 510 eV. (The cutoffs are smooth, and the program's warnings quote their upper ends, 10% higher.) Another method may prefer another site, spin or path than r²SCAN's. DD-PBE0 is PBE0 with 1/ε∞ of exact exchange, here 0.32. A full shell with a wide gap was tested for a magnetic state only in r²SCAN. There is no spin–orbit coupling, and no thermal or zero-point term. A cell's highest filled and lowest empty Kohn–Sham levels are given where they lie at the guest, shifted for its images, which can put them outside the gap.", "cells": "The film is modelled by 5 periodic cells, with no surface, which were chosen from 8 for a low energy and a wide gap. They were quenched from the melt, with springs to keep hot anions from pairing: 5 by the learned potential NEP89, under 1 GPa, at a median of about 9 K/ps. The learned potential PET-MAD-S 1.6 then annealed each briefly and kept whichever of 210 or more local disturbances lowered it, and r²SCAN+rVV10 relaxed it to zero stress. This record uses 2 of them.", "check_against_measurements": "We found no measured energy of solution or charge level to check these against. Ten ions' bonds in silica, two silicate glasses and As₂Se₃ were a mean of 3.7% from those in X-ray absorption, and mostly too long, which missed our mark of 3%. The measured ions have compensating charges nearby, which these lack, and six are in a glass of another composition.", "known_errors": "Cells scatter by a median 0.14 eV, and in 10 trials another seed's first search moved the stablest energy by a mean of 0.15 eV (each about 6% of a typical one), and at worst by 0.65 eV. In cells four times as large, 9 energies at charge +1 moved by a mean of 0.02 eV (about 1%), 16 at +2 by 0.10 eV (2%), and 10 at higher charges by 0.25 eV (5%), and at worst by 0.53 eV. About a tenth of charged sites have a potential that is centred away from the guest, and can be further off. VASP's r²SCAN, at the same structures, differed from 21 energies of solution by a mean of 0.04 eV (1.5%). A search twice as hard found a site over 0.1 eV lower for 16 of 81 charges, and ended that much higher for 3. Real films have rarer and deeper sites, and other defects, than a few small cells do, and their density may differ.", "film_alone": {"atoms_in_a_cell": {"O": 70, "Si": 20, "Y": 20}, "density_g_per_cm3": 4.04, "r²SCAN_permittivity_at_Γ_as_a_median_of_three_cells": {"static": 10.99, "optical": 3.09}, "gap_at_Γ_eV": {"r²SCAN": 4.9, "r²SCAN+rVV10": 4.79, "PBEsol": 4.26, "HSE06": 6.02, "DD-PBE0": 7.46}}, "definitions": "An energy of solution is that of moving one atom from its own crystal (rhombohedral Bi, relaxed in each semilocal method on a dense mesh), or from the vacuum, to the lowest site found in a cell. Any electrons go to or from the middle of that method's gap. A real contact sets another Fermi level, and each eV higher adds the charge × 1 eV, so a negative energy needn't mean that the metal dissolves. A charge is the whole cell's, and needn't be the guest's oxidation state. Its images are corrected by Kumagai and Oba's scheme. Charges from −1 to +5 were tried. A learned potential relaxed over 100 starts in a cell, in its voids and its bonds, and at each charge r²SCAN relaxed the lowest few and some others. In cell 1 r²SCAN also started from low sites found there for Ir, Pd and In. In cell 2 r²SCAN also started from low sites found there for In and Y. The guest replaces no atom, so a slow reaction with the film could end lower. A charge has values only if r²SCAN leaves no loose electron, hole or spin in the film in at least half of the cells, though the film's own bonds may take up or give a pair of electrons. A level under 0 or over the gap lies in a band. Two of the film's atoms count as bonded up to 0.33 Å over their covalent radii's sum, unless both are Si, Ge, B or P and they share two or more N, O or C neighbours. A bond is listed as broken or made only if their distance also changes by over 0.5 Å, and a metal's contacts with metals, Si or Ge aren't listed.", "stablest_charge_at_mid-gap": {"r²SCAN": "+3", "r²SCAN+rVV10": "+3", "PBEsol": "+3", "HSE06": "+3", "DD-PBE0": "+3"}, "its_mean_energy_of_solution_eV": {"from_its_crystal": {"r²SCAN+rVV10": 0.56, "PBEsol": 0.71}, "from_the_free_atom": {"r²SCAN+rVV10": -1.99, "PBEsol": -2.19, "HSE06": -1.81, "DD-PBE0": -2.11}}, "references'_moments_μB": {"the_free_atom": 3.0}, "mean_charge_levels_over_the_valence_edge_eV": {"r²SCAN": {"+4/+3": -0.45, "+3/0": 3.07, "0/−1": 3.27}, "r²SCAN+rVV10": {"+4/+3": -0.44, "+3/0": 3.05, "0/−1": 3.27}, "PBEsol": {"+4/+3": -0.65, "+3/−1": 2.83}, "HSE06": {"+4/+3": 0.25, "+3/0": 3.92, "0/−1": 4.0}, "DD-PBE0": {"+4/+3": 1.03, "+3/0": 4.74, "0/−1": 4.84}}, "methods_agree_on": {"the_stablest_charge": true, "the_sign_from_its_crystal": true, "the_sign_from_the_free_atom": true}, "by_charge": {"−1": {"mean_from_its_crystal_eV": {"r²SCAN+rVV10": 3.38, "PBEsol": 3.49}, "mean_from_the_free_atom_eV": {"r²SCAN+rVV10": 0.83, "PBEsol": 0.59, "HSE06": 1.9, "DD-PBE0": 2.03}, "r²SCAN_lowest_sites": {"cell 1": {"charge_correction_in_that_eV": 0.11, "film's_bonds_changed": {"broken": {"Si–O": 1, "Y–O": 2}, "made": {"Y–O": 2}}, "neighbours_Å": "O 2.38, Si 2.54, Y 3.10, Y 3.12", "guest's_Bader_charge_e": 0.0, "cell's_moment_μB": 0, "highest_filled_level": {"over_the_film's_valence_edge_eV": 2.12, "share_on_the_guest": 0.49}, "lowest_empty_level": {"over_the_film's_valence_edge_eV": 4.42, "share_on_the_guest": 0.43}}, "cell 2": {"from_its_crystal_eV": 3.07, "charge_correction_in_that_eV": 0.11, "film's_bonds_changed": {"broken": {"Y–O": 21, "Si–O": 2}, "made": {"Y–O": 19, "Si–O": 3}}, "neighbours_Å": "O 2.21, O 2.62, Y 3.05, Y 3.24, Y 3.77", "guest's_Bader_charge_e": -0.44, "cell's_moment_μB": 0, "highest_filled_level": {"over_the_film's_valence_edge_eV": 2.9, "share_on_the_guest": 0.54}}}}, "0": {"mean_from_its_crystal_eV": {"r²SCAN": 2.83, "r²SCAN+rVV10": 2.5, "PBEsol": 2.85}, "mean_from_the_free_atom_eV": {"r²SCAN": 0.55, "r²SCAN+rVV10": -0.04, "PBEsol": -0.05, "HSE06": 0.91, "DD-PBE0": 0.92}, "r²SCAN_lowest_sites": {"cell 1": {"film's_bonds_changed": {"broken": {"Y–O": 5}, "made": {"Y–O": 7}}, "neighbours_Å": "O 2.22, Y 3.34", "guest's_Bader_charge_e": 0.2, "cell's_moment_μB": 1.0, "guest's_Hirshfeld_moment_μB": 0.6, "highest_filled_level": {"over_the_film's_valence_edge_eV": 2.93, "share_on_the_guest": 0.51}, "lowest_empty_level": {"over_the_film's_valence_edge_eV": 4.22, "share_on_the_guest": 0.46}}, "cell 2": {"from_its_crystal_eV": 2.38, "film's_bonds_changed": {"broken": {"Y–O": 22, "Si–O": 2}, "made": {"Y–O": 18, "Si–O": 3}}, "neighbours_Å": "O 2.15, O 2.61, Y 3.19, Y 3.34", "guest's_Bader_charge_e": 0.12, "cell's_moment_μB": 1.0, "guest's_Hirshfeld_moment_μB": 0.61, "highest_filled_level": {"over_the_film's_valence_edge_eV": 2.03, "share_on_the_guest": 0.55}, "lowest_empty_level": {"over_the_film's_valence_edge_eV": 3.41, "share_on_the_guest": 0.53}}}}, "+1": {"mean_from_its_crystal_eV": {"r²SCAN": 2.24, "r²SCAN+rVV10": 1.89, "PBEsol": 2.12}, "mean_from_the_free_atom_eV": {"r²SCAN": -0.04, "r²SCAN+rVV10": -0.66, "PBEsol": -0.78, "HSE06": 0.02, "DD-PBE0": -0.08}, "r²SCAN_lowest_sites": {"cell 1": {"charge_correction_in_that_eV": 0.11, "film's_bonds_changed": {"broken": {"Y–O": 6}, "made": {"Y–O": 6}}, "neighbours_Å": "O 2.17, O 2.35, O 2.67, Y 3.55", "guest's_Bader_charge_e": 0.78, "cell's_moment_μB": 0, "highest_filled_level": {"over_the_film's_valence_edge_eV": 2.33, "share_on_the_guest": 0.5}, "lowest_empty_level": {"over_the_film's_valence_edge_eV": 4.06, "share_on_the_guest": 0.43}}, "cell 2": {"from_its_crystal_eV": 2.17, "charge_correction_in_that_eV": 0.19, "film's_bonds_changed": {"broken": {"Y–O": 22, "Si–O": 2}, "made": {"Y–O": 18, "Si–O": 3}}, "neighbours_Å": "O 2.16, O 2.40, O 2.53, O 2.58", "guest's_Bader_charge_e": 0.73, "cell's_moment_μB": 0, "highest_filled_level": {"over_the_film's_valence_edge_eV": 1.33, "share_on_the_guest": 0.55}, "lowest_empty_level": {"over_the_film's_valence_edge_eV": 3.52, "share_on_the_guest": 0.44}}}}, "+3": {"mean_from_its_crystal_eV": {"r²SCAN+rVV10": 0.56, "PBEsol": 0.71}, "mean_from_the_free_atom_eV": {"r²SCAN+rVV10": -1.99, "PBEsol": -2.19, "HSE06": -1.81, "DD-PBE0": -2.11}, "r²SCAN_lowest_sites": {"cell 1": {"charge_correction_in_that_eV": 1.15, "film's_bonds_changed": {"broken": {"Y–O": 9, "Si–O": 1}, "made": {"Y–O": 5, "Si–O": 1}}, "neighbours_Å": "O 2.08, O 2.29, O 2.33, O 2.34, O 2.39", "guest's_Bader_charge_e": 1.9, "cell's_moment_μB": 0, "highest_filled_level": {"over_the_film's_valence_edge_eV": -0.56, "share_on_the_guest": 0.13}, "lowest_empty_level": {"over_the_film's_valence_edge_eV": 3.52, "share_on_the_guest": 0.4}}, "cell 2": {"charge_correction_in_that_eV": 0.63, "film's_bonds_changed": {"broken": {"Y–O": 26, "Si–O": 1}, "made": {"Y–O": 24, "Si–O": 2}}, "guest's_Bader_charge_e": 2.06, "cell's_moment_μB": 0, "highest_filled_level": {"over_the_film's_valence_edge_eV": -0.61, "share_on_the_guest": 0.06}, "lowest_empty_level": {"over_the_film's_valence_edge_eV": 4.04, "share_on_the_guest": 0.32}}}}, "+4": {"mean_from_its_crystal_eV": {"r²SCAN": 3.86, "r²SCAN+rVV10": 3.39, "PBEsol": 3.49}, "mean_from_the_free_atom_eV": {"r²SCAN+rVV10": 0.85, "PBEsol": 0.59, "HSE06": 0.95, "DD-PBE0": 0.58}, "r²SCAN_lowest_sites": {"cell 1": {"charge_correction_in_that_eV": 2.1, "film's_bonds_changed": {"broken": {"Y–O": 9, "Si–O": 1}, "made": {"Y–O": 5, "Si–O": 1}}, "neighbours_Å": "O 2.04, O 2.20, O 2.22, O 2.27, O 2.28", "guest's_Bader_charge_e": 2.12, "cell's_moment_μB": 1.0, "guest's_Hirshfeld_moment_μB": 0.18, "lowest_empty_level": {"over_the_film's_valence_edge_eV": -0.25, "share_on_the_guest": 0.2}}, "cell 2": {"charge_correction_in_that_eV": 1.38, "film's_bonds_changed": {"broken": {"Y–O": 26, "Si–O": 1}, "made": {"Y–O": 22, "Si–O": 2}}, "neighbours_Å": "O 2.21, O 2.22, O 2.22, O 2.23, O 2.30, O 2.47", "guest's_Bader_charge_e": 2.25, "cell's_moment_μB": 1.0, "guest's_Hirshfeld_moment_μB": 0.17, "highest_filled_level": {"over_the_film's_valence_edge_eV": -1.01, "share_on_the_guest": 0.17}, "lowest_empty_level": {"over_the_film's_valence_edge_eV": -0.41, "share_on_the_guest": 0.19}}}}}, "charges_with_no_value": {"+5": "In r²SCAN a hole lies in the film, or in a new bond between its anions, in most or all of the cells."}, "doubts": ["Some of these results are doubtful; see the notes after them."], "notes_on_the_results": {"doubts": ["At charge +4 in cell 2, the charge may only just stay at the guest, as it didn't in the search's first look, which can have been at another site."]}, "run_times": ["the guest's starting places, by geometry alone, 2 runs: 10 to 11 s each on 4 vCPUs (AMD EPYC 9755).", "relaxations with a learned potential, and not DFT, 28 runs (111 atoms): 4 to 36 s each on one shared H100.", "relaxations at each charge, in r²SCAN at the searches' cutoff, in our DFT code, 2 runs (111 atoms): 169 to 200 s each on one H100.", "relaxations at each charge, in r²SCAN at the searches' cutoff, in our DFT code, 13 runs (111 atoms): 199 to 1,537 s each on 4 vCPUs (AMD EPYC 9755).", "relaxations of the film with the guest taken out, in r²SCAN at the searches' cutoff, in our DFT code, 7 runs (110 atoms): 184 to 874 s each on 4 vCPUs (AMD EPYC 9755).", "single points in r²SCAN, with the search for lower states, in our DFT code, 7 runs (110 atoms): 89 to 620 s each on 8 vCPUs (AMD EPYC 9755).", "single points in r²SCAN, then r²SCAN+rVV10, then PBEsol, with the search for lower states, in our DFT code, 14 runs (110 to 111 atoms): 135 to 983 s each on 8 vCPUs (AMD EPYC 9755, Intel Xeon).", "single points in HSE06, then DD-PBE0, with the search for lower states, in our DFT code, 2 runs (110 atoms): 15 to 20 s each on one H200.", "single points in HSE06, then DD-PBE0, with the search for lower states, in our DFT code, 12 runs (111 atoms): 16 to 56 s each on one H100.", "the free atom in r²SCAN, in our DFT code (1 atoms): 50 s on 8 vCPUs (AMD EPYC).", "the free atom in r²SCAN+rVV10, in our DFT code (1 atoms): 84 s on 8 vCPUs (AMD EPYC).", "the free atom in PBEsol, in our DFT code (1 atoms): 26 s on 8 vCPUs (AMD EPYC).", "the free atom in HSE06, in our DFT code (1 atoms): 40 s on 8 vCPUs (AMD EPYC).", "the free atom in DD-PBE0, in our DFT code (1 atoms): 37 s on 8 vCPUs (AMD EPYC 9755).", "the guest's own crystal, relaxed in r²SCAN, in our DFT code (2 atoms): 26 s on 8 vCPUs (AMD EPYC).", "the guest's own crystal, relaxed in r²SCAN+rVV10, in our DFT code (2 atoms): 35 s on 8 vCPUs (AMD EPYC).", "the guest's own crystal, relaxed in PBEsol, in our DFT code (2 atoms): 16 s on 8 vCPUs (AMD EPYC)."]}